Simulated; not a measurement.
{"material": "Hf(0001) on LaScO₃(100) (orthorhombic perovskite structure)", "family": "metal films on oxides and halides", "design": {"metal": "Hf(0001)", "substrate": "LaScO3(100)"}, "interface": "Hf(0001) on LaScO₃(100) (orthorhombic perovskite structure)", "metal_structure": "hcp", "model": "A clean film on a clean face, at 0 K. It is strained to a common cell with at least six of its atoms to a layer, and never to a smaller one or a multiple of that, even where the two lattices match, so it usually meets the face at many different sites. The work of adhesion is the work to part them, or twice the metal's surface energy if that is less. The contact angle follows from it by the Young–Dupré equation.", "method": "r²SCAN+rVV10 with PAW at 450 eV, in the DFT code. The learned potential PET-MAD searched for the face's reconstruction and the film's placing, and DFT relaxed the lowest that it found, with the ceramic's lower half held and the film's outer layers rigid. There is no dipole correction. Each material's crystal and surface energy, and an insulator's band edges, were calculated once beforehand, and aren't among this design's timed runs.", "check_against_measurements": {"summary": "The work of adhesion was compared with published wetting, mostly read at second hand (Harding 1970, Ogino 1973, Li 1992, Gladkikh 2015, and others). Nearly all is of liquid drops, whose works were divided by 0.78, the median ratio of the liquids' measured tensions to the calculated surface energies. On 46 pairs, changes were 0.73 J/m² off, against 0.84 for predicting none, but changes of substrate alone were no better than predicting none, and Fe, Co and Ni on silica came out about 1 J/m² too low. So the least change is supported only for a change of metal. A single contact angle, fitted to all pairs, does better, at 0.60. Pairs that reacted in the laboratory were left out, though some are allowed here, such as Ti on MgO. The angle was not scored, and the height and the barrier are unchecked. Three pairs that were found later, on Y₂O₃ and BaTiO₃, were missed by 0.4 to 0.6 J/m², and leave those figures nearly as they are. Only 16 of the listed crystals were compared, so the rest are unchecked, as are films of Sb, Bi and compounds.", "properties": {"work of adhesion": {"bar": "missed, with an error in a change of 0.73 J/m² where at most 0.45 was allowed, and 73% of signs right where 80% were needed", "least_change_taken_as_resolved": "0.8 J/m²"}}, "failed": {"a work of adhesion's change between two substrates": "an error in a change of 0.68 J/m², against a bar of 0.45 and 0.60 for predicting no change"}}, "work_of_adhesion_J_per_m2": 2.16, "work_to_part_J_per_m2": 2.16, "work_to_part_before_sides_relax_J_per_m2": 3.64, "work_to_part_by_PET_MAD_J_per_m2": 1.97, "given_back_as_sides_relax_J_per_m2": {"film": 0.28, "ceramic": 1.2}, "contact_angle_degrees": 90, "metal_surface_energy_J_per_m2": 2.17, "ceramic_surface_energy_mean_of_both_faces_J_per_m2": 1.45, "first_layer_above_highest_ceramic_atom_angstrom": 1.45, "first_layer_to_nearest_ceramic_atom": {"Hf–O": {"least_angstrom": 2.02, "mean_angstrom": 2.44, "film_atoms": 10, "film_atoms_near_the_least": 8, "near_means_within_angstrom": 0.35}, "Hf–La": {"least_angstrom": 3.38, "mean_angstrom": 3.58, "film_atoms": 10, "film_atoms_near_the_least": 8, "near_means_within_angstrom": 0.35}, "Hf–Sc": {"least_angstrom": 3.23, "mean_angstrom": 3.4, "film_atoms": 10, "film_atoms_near_the_least": 8, "near_means_within_angstrom": 0.35}}, "in_the_top_angstrom_of_a_cell_of_the_bare_face": "4 O, 1 La and 2 Sc", "area_angstrom2": 91.4, "film_principal_strains": [0.0266, 0.0134], "angle_as_laid_between_film_shortest_in_plane_bond_and_face_shortest_repeat_degrees": 29.7, "k_mesh": [5, 2, 1], "electron_barrier_with_HSE06_edges_eV": 1.31, "ceramic_HSE06_gap_on_its_mesh_eV": 5.86, "barrier_range_over_the_middle_atoms_eV": 0.32, "barrier_definition": "The bulk's HSE06 conduction edge, lined up on the electrostatic potential at the slab's middle atoms, less the slab's r²SCAN+rVV10 Fermi level. The range is the span of those atoms' line-ups. That span is between single sites of a thin, relaxed slab, and isn't the mean's error. In 173 test designs the innermost atoms alone moved the mean by at most about 0.25 eV.", "bulk_HSE06_and_r2SCAN_edges_seconds_on_16_CPUs": 309, "crystals": ["LaScO₃ is indexed in Pnma, with a = 5.776 Å, b = 8.071 Å, c = 5.665 Å, as DFT relaxed it. It started from the Crystallography Open Database's entry 1532823, which PET-MAD relaxed first."], "structure_relaxed_by_PET_MAD": {"cell_angstrom": [[0.0, 5.665, 0.0], [-16.143, 0.0, 0.0], [0.0, 0.0, 31.074]], "elements": ["O", "O", "O", "O", "La", "La", "O", "O", "Sc", "Sc", "Sc", "Sc", "O", "O", "La", "La", "O", "O", "O", "O", "O", "O", "O", "O", "La", "La", "O", "O", "Sc", "Sc", "Sc", "Sc", "O", "O", "La", "La", "O", "O", "O", "O", "O", "O", "O", "O", "La", "La", "O", "O", "Sc", "Sc", "Sc", "Sc", "O", "O", "La", "La", "O", "O", "O", "O", "O", "O", "O", "O", "La", "La", "O", "O", "Sc", "Sc", "Sc", "Sc", "O", "O", "La", "La", "O", "O", "O", "O", "Hf", "Hf", "Hf", "Hf", "Hf", "Hf", "Hf", "Hf", "Hf", "Hf", "Hf", "Hf", "Hf", "Hf", "Hf", "Hf", "Hf", "Hf", "Hf", "Hf", "Hf", "Hf", "Hf", "Hf", "Hf", "Hf", "Hf", "Hf", "Hf", "Hf", "Hf", "Hf", "Hf", "Hf", "Hf", "Hf", "Hf", "Hf", "Hf", "Hf"], "positions_angstrom": [[-4.155, 0.891, 5.501], [-12.227, 0.891, 5.501], [-7.952, 0.891, 5.5], [-16.024, 0.891, 5.5], [-2.018, 0.109, 6.211], [-10.09, 0.109, 6.211], [-6.054, 3.338, 6.114], [-14.126, 3.338, 6.114], [-16.042, 2.668, 6.434], [-7.97, 2.668, 6.434], [-4.138, 2.668, 6.433], [-12.209, 2.668, 6.433], [-2.018, 2.457, 6.499], [-10.09, 2.457, 6.499], [-6.055, 5.635, 6.536], [-14.126, 5.635, 6.536], [-3.653, 4.466, 7.526], [-11.725, 4.466, 7.526], [-0.382, 4.466, 7.526], [-8.454, 4.466, 7.526], [-4.447, 1.719, 8.154], [-12.518, 1.719, 8.154], [-7.659, 1.718, 8.153], [-15.73, 1.718, 8.153], [-2.019, 2.933, 8.971], [-10.09, 2.933, 8.971], [-6.054, 5.099, 9.076], [-14.125, 5.099, 9.076], [-16.12, 5.636, 9.234], [-8.049, 5.636, 9.234], [-4.059, 5.636, 9.233], [-12.13, 5.636, 9.233], [-2.018, 0.529, 9.326], [-10.09, 0.529, 9.326], [-6.054, 2.774, 9.602], [-14.125, 2.774, 9.602], [-3.618, 3.99, 10.446], [-11.69, 3.99, 10.446], [-0.418, 3.99, 10.446], [-8.489, 3.99, 10.446], [-4.419, 1.121, 11.04], [-12.492, 1.158, 11.004], [-7.686, 1.157, 11.005], [-15.76, 1.119, 11.043], [-2.016, 5.591, 11.841], [-10.089, 5.638, 11.801], [-6.048, 3.314, 12.112], [-14.132, 3.314, 12.112], [-0.041, 2.822, 12.16], [-8.108, 2.855, 12.143], [-3.996, 2.823, 12.16], [-12.073, 2.855, 12.144], [-2.019, 2.268, 12.34], [-10.09, 2.312, 12.326], [-6.086, 0.035, 12.365], [-14.089, 0.036, 12.367], [-3.631, 4.475, 13.398], [-11.657, 4.615, 13.325], [-0.402, 4.475, 13.396], [-8.52, 4.615, 13.325], [-4.193, 1.711, 14.049], [-12.423, 1.752, 13.924], [-7.754, 1.753, 13.924], [-15.984, 1.711, 14.05], [-2.017, 2.948, 14.765], [-10.09, 3.036, 14.688], [-6.038, 5.268, 14.726], [-14.138, 5.268, 14.727], [0.003, 5.676, 15.132], [-8.076, 5.772, 15.12], [-4.036, 5.676, 15.133], [-12.102, 5.773, 15.124], [-2.017, -0.404, 15.458], [-10.088, 0.788, 15.616], [-6.085, 2.945, 15.091], [-14.094, 2.944, 15.094], [-3.929, 3.738, 16.611], [-11.862, 3.93, 15.966], [-0.105, 3.733, 16.614], [-8.316, 3.931, 15.966], [-11.887, 4.234, 17.968], [-10.083, 6.819, 17.721], [-15.026, 4.713, 18.112], [-13.215, 7.096, 18.232], [-18.157, 4.969, 17.582], [-16.486, 7.639, 17.944], [-21.296, 4.707, 18.112], [-19.834, 7.642, 17.943], [-24.427, 4.237, 17.967], [-23.09, 7.104, 18.23], [-13.293, 5.359, 20.581], [-11.635, 8.171, 20.54], [-16.583, 5.603, 20.422], [-14.924, 8.317, 20.465], [-19.73, 5.605, 20.422], [-18.157, 8.503, 20.35], [-23.019, 5.362, 20.58], [-21.387, 8.317, 20.469], [-10.086, 5.36, 20.45], [-24.673, 8.168, 20.539], [-11.698, 4.484, 23.06], [-10.084, 7.316, 23.06], [-14.927, 4.484, 23.06], [-13.313, 7.316, 23.06], [-18.156, 4.484, 23.06], [-16.541, 7.316, 23.06], [-21.384, 4.484, 23.06], [-19.77, 7.316, 23.06], [-24.612, 4.484, 23.06], [-22.998, 7.316, 23.06], [-13.313, 5.428, 25.574], [-11.698, 8.26, 25.574], [-16.541, 5.428, 25.574], [-14.927, 8.26, 25.574], [-19.77, 5.428, 25.574], [-18.155, 8.26, 25.574], [-22.998, 5.428, 25.574], [-21.384, 8.26, 25.574], [-10.084, 5.428, 25.574], [-24.612, 8.26, 25.574]]}, "structure_relaxed_by_DFT": {"cell_angstrom": [[0.0, 5.665, 0.0], [-16.143, 0.0, 0.0], [0.0, 0.0, 31.074]], "elements": ["O", "O", "O", "O", "La", "La", "O", "O", "Sc", "Sc", "Sc", "Sc", "O", "O", "La", "La", "O", "O", "O", "O", "O", "O", "O", "O", "La", "La", "O", "O", "Sc", "Sc", "Sc", "Sc", "O", "O", "La", "La", "O", "O", "O", "O", "O", "O", "O", "O", "La", "La", "O", "O", "Sc", "Sc", "Sc", "Sc", "O", "O", "La", "La", "O", "O", "O", "O", "O", "O", "O", "O", "La", "La", "O", "O", "Sc", "Sc", "Sc", "Sc", "O", "O", "La", "La", "O", "O", "O", "O", "Hf", "Hf", "Hf", "Hf", "Hf", "Hf", "Hf", "Hf", "Hf", "Hf", "Hf", "Hf", "Hf", "Hf", "Hf", "Hf", "Hf", "Hf", "Hf", "Hf", "Hf", "Hf", "Hf", "Hf", "Hf", "Hf", "Hf", "Hf", "Hf", "Hf", "Hf", "Hf", "Hf", "Hf", "Hf", "Hf", "Hf", "Hf", "Hf", "Hf"], "positions_angstrom": [[-4.155, 0.891, 5.501], [-12.227, 0.891, 5.501], [-7.952, 0.891, 5.5], [-16.024, 0.891, 5.5], [-2.018, 0.109, 6.211], [-10.09, 0.109, 6.211], [-6.054, 3.338, 6.114], [-14.126, 3.338, 6.114], [-16.042, 2.668, 6.434], [-7.97, 2.668, 6.434], [-4.138, 2.668, 6.433], [-12.209, 2.668, 6.433], [-2.018, 2.457, 6.499], [-10.09, 2.457, 6.499], [-6.055, 5.635, 6.536], [-14.126, 5.635, 6.536], [-3.653, 4.466, 7.526], [-11.725, 4.466, 7.526], [-0.382, 4.466, 7.526], [-8.454, 4.466, 7.526], [-4.447, 1.719, 8.154], [-12.518, 1.719, 8.154], [-7.659, 1.718, 8.153], [-15.73, 1.718, 8.153], [-2.019, 2.933, 8.971], [-10.09, 2.933, 8.971], [-6.054, 5.099, 9.076], [-14.125, 5.099, 9.076], [-16.12, 5.636, 9.234], [-8.049, 5.636, 9.234], [-4.059, 5.636, 9.233], [-12.13, 5.636, 9.233], [-2.018, 0.529, 9.326], [-10.09, 0.529, 9.326], [-6.054, 2.774, 9.602], [-14.125, 2.774, 9.602], [-3.618, 3.99, 10.446], [-11.69, 3.99, 10.446], [-0.418, 3.99, 10.446], [-8.489, 3.99, 10.446], [-4.427, 1.124, 11.01], [-12.505, 1.148, 10.984], [-7.673, 1.148, 10.984], [-15.752, 1.124, 11.01], [-2.018, 5.577, 11.866], [-10.089, 5.619, 11.804], [-6.051, 3.32, 12.05], [-14.127, 3.319, 12.05], [-0.034, 2.807, 12.187], [-8.091, 2.832, 12.151], [-4.001, 2.807, 12.187], [-12.086, 2.833, 12.151], [-2.017, 2.263, 12.312], [-10.089, 2.295, 12.271], [-6.051, 0.022, 12.393], [-14.126, 0.022, 12.392], [-3.65, 4.485, 13.351], [-11.648, 4.581, 13.307], [-0.384, 4.486, 13.35], [-8.529, 4.58, 13.307], [-4.235, 1.672, 14.004], [-12.412, 1.726, 13.903], [-7.762, 1.725, 13.903], [-15.941, 1.673, 14.003], [-2.016, 2.922, 14.806], [-10.088, 2.995, 14.667], [-6.059, 5.197, 14.725], [-14.116, 5.198, 14.724], [0.016, 5.624, 15.137], [-8.079, 5.728, 15.091], [-4.049, 5.624, 15.137], [-12.096, 5.729, 15.091], [-2.016, -0.395, 15.412], [-10.087, 0.765, 15.614], [-6.089, 2.878, 15.195], [-14.086, 2.88, 15.194], [-3.936, 3.752, 16.512], [-11.785, 3.934, 16.007], [-0.094, 3.752, 16.511], [-8.39, 3.932, 16.008], [-11.88, 4.317, 17.99], [-10.086, 6.867, 17.686], [-15.009, 4.704, 18.082], [-13.277, 7.224, 18.205], [-18.159, 4.975, 17.57], [-16.513, 7.659, 17.924], [-21.308, 4.702, 18.083], [-19.802, 7.658, 17.926], [-24.437, 4.317, 17.99], [-23.038, 7.226, 18.205], [-13.309, 5.405, 20.511], [-11.619, 8.214, 20.454], [-16.614, 5.639, 20.353], [-14.938, 8.347, 20.424], [-19.702, 5.638, 20.352], [-18.157, 8.563, 20.307], [-23.007, 5.406, 20.51], [-21.377, 8.347, 20.424], [-10.087, 5.436, 20.392], [-24.696, 8.214, 20.454], [-11.7, 4.523, 22.968], [-10.086, 7.355, 22.968], [-14.929, 4.523, 22.968], [-13.315, 7.355, 22.968], [-18.158, 4.523, 22.968], [-16.543, 7.355, 22.968], [-21.386, 4.523, 22.968], [-19.772, 7.355, 22.968], [-24.614, 4.523, 22.968], [-23.0, 7.355, 22.968], [-13.315, 5.467, 25.481], [-11.7, 8.299, 25.481], [-16.543, 5.467, 25.481], [-14.929, 8.299, 25.481], [-19.772, 5.467, 25.481], [-18.157, 8.299, 25.481], [-23.0, 5.467, 25.481], [-21.386, 8.299, 25.481], [-10.086, 5.467, 25.481], [-24.614, 8.299, 25.481]]}, "notes_on_the_results": {"warnings": ["The ceramic's top, from which the height is taken, is at its highest O, and 0.59 Å above the bare face's. Of the atoms in its outer 1 Å, 4 of 6 O have risen by 0.11 to 0.59 Å and 4 of 4 Sc have risen by 0.10 to 0.15 Å. The rest have kept their heights within 0.1 Å."]}, "run_times": ["search of a film's placings with PET-MAD (120 atoms): 140 s on 16 vCPUs (AMD EPYC).", "r²SCAN+rVV10 relaxation of a slab, 5 runs (40 to 120 atoms): 45 to 1,262 s each on 16 vCPUs (AMD EPYC, Intel Xeon).", "r²SCAN+rVV10 levels of a slab (120 atoms): 142 s on 16 vCPUs (AMD EPYC)."]}